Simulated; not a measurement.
{"series": "N at the O vacancy of amorphous HfO₂ in a stack of amorphous HfO₂ on amorphous InGaZn₄O₇, by its depth at interface 1, amorphous InGaZn₄O₇ under amorphous HfO₂", "what_changes": "its depth, and with it the local bonds and strain, which differ from site to site", "about": "These values are gathered from the members' own records, and the series may have further members that aren't given here. A pair of members is compared in the methods that have both. The methods disagree on it if two put it in opposite orders, each by more than any stated margin, and it's otherwise too close to tell if one is within that margin. Signs are counted likewise. A percentage is null where the mean size is within the margin. Agreement between methods doesn't show that they're right.", "quantities": [{"quantity": "the binding energy against the free atoms or radicals, in eV, with the Fermi level at mid-gap in amorphous InGaZn₄O₇", "methods_and_checks": ["Plane-wave PAW DFT, with waves that fade out about a cutoff of 510 eV and end at 561, the one k-point (¼, ¼, ¼) and 0.01 eV of Gaussian smearing. The meta-GGA r²SCAN and the screened hybrid HSE06 each relaxed all the atoms, at a fixed lattice. The learned potential PET-MAD proposed the forms. Each defect is in its lowest held charge, and a group such as OH is whole unless a note says otherwise. A layer's band edges are calculated apart, in the same functional on a k-mesh, and lined up by the potential at its inner atoms. They are the bulk material's, and lack a thin layer's confinement, though a monolayer's are those of the lone sheet. A crystal's have r²SCAN's shift from spin–orbit coupling, which nothing else has, and a glass's lie in the tails of its bands. Against 10 measured activation energies of H₂'s reaction with dangling bonds and of the H's loss, with zero-point terms, HSE06 was 0.35 eV off on average (16% of their size). That missed our marks, but beat predicting no change between like cases. The others' mean misses were: HISS 0.36 eV (17%), r²SCAN 0.39 eV (18%). At the Si and Ge of a channel, its barriers counted from H₂ in the gas were on average 0.33 eV too low (21%), and its energies to free an H atom 0.48 eV too high (18%). Some of the measured barriers count from H₂ dissolved in the oxide, which could move that first error by 0.1 eV (6%) either way. Those are all in Si, SiGe, SiC or SiO₂, and no other material's, passivant's or step's energy was checked. r²SCAN's anharmonic X–H stretches were on average 2.6% from 12 measured ones, some of them on free surfaces. That failed our check, as it did no better between like cases than predicting no change. Against 10 measured levels of dangling bonds at Si and SiC under SiO₂, HSE06 was 0.58 eV off on average (28% of the gap). That failed our check, as it did no better between like cases than predicting no change. On Si its +1/0 levels were on average 0.31 eV too low (28%), and its 0/−1 levels 0.13 eV too high (12%). On SiC those of a C adatom over a second-layer C, which may not be the measured centre, were 2.01 eV too high (62%). Against 46 measured levels of main-group defects in bulk crystals, placed in the middle of such stacks' channels, HSE06 gave a value for 43, and was 0.13 eV off on average (7% of the gap). That missed our marks, but beat predicting no change between like cases. Against 24 measured levels of transition metals placed likewise, HSE06 was 0.18 eV off on average (13% of the gap). That passed our check. Against 9 measured levels in insulators, which are less surely assigned, HSE06 gave a value for 7, and was 0.54 eV off on average (8% of the insulator's calculated gap), mostly too low. That missed our marks, but beat predicting no change between like cases. Against 36 measured valence offsets at insulators, HSE06 was 0.73 eV off on average (36% of their size), mostly too low. That missed our marks, but beat predicting no change between like cases. HSE06's isotropic hyperfine couplings were a median of 22% from 9 measured ones. That missed our marks, but beat predicting no change between like cases."]}, {"quantity": "the energy that passivation takes up, in eV, with atoms exchanged with their elements and the Fermi level at mid-gap in amorphous InGaZn₄O₇", "methods_and_checks": ["Plane-wave PAW DFT, with waves that fade out about a cutoff of 510 eV and end at 561, the one k-point (¼, ¼, ¼) and 0.01 eV of Gaussian smearing. The meta-GGA r²SCAN and the screened hybrid HSE06 each relaxed all the atoms, at a fixed lattice. The learned potential PET-MAD proposed the forms. Each defect is in its lowest held charge, and a group such as OH is whole unless a note says otherwise. A layer's band edges are calculated apart, in the same functional on a k-mesh, and lined up by the potential at its inner atoms. They are the bulk material's, and lack a thin layer's confinement, though a monolayer's are those of the lone sheet. A crystal's have r²SCAN's shift from spin–orbit coupling, which nothing else has, and a glass's lie in the tails of its bands. Against 10 measured activation energies of H₂'s reaction with dangling bonds and of the H's loss, with zero-point terms, HSE06 was 0.35 eV off on average (16% of their size). That missed our marks, but beat predicting no change between like cases. The others' mean misses were: HISS 0.36 eV (17%), r²SCAN 0.39 eV (18%). At the Si and Ge of a channel, its barriers counted from H₂ in the gas were on average 0.33 eV too low (21%), and its energies to free an H atom 0.48 eV too high (18%). Some of the measured barriers count from H₂ dissolved in the oxide, which could move that first error by 0.1 eV (6%) either way. Those are all in Si, SiGe, SiC or SiO₂, and no other material's, passivant's or step's energy was checked. r²SCAN's anharmonic X–H stretches were on average 2.6% from 12 measured ones, some of them on free surfaces. That failed our check, as it did no better between like cases than predicting no change. Against 10 measured levels of dangling bonds at Si and SiC under SiO₂, HSE06 was 0.58 eV off on average (28% of the gap). That failed our check, as it did no better between like cases than predicting no change. On Si its +1/0 levels were on average 0.31 eV too low (28%), and its 0/−1 levels 0.13 eV too high (12%). On SiC those of a C adatom over a second-layer C, which may not be the measured centre, were 2.01 eV too high (62%). Against 46 measured levels of main-group defects in bulk crystals, placed in the middle of such stacks' channels, HSE06 gave a value for 43, and was 0.13 eV off on average (7% of the gap). That missed our marks, but beat predicting no change between like cases. Against 24 measured levels of transition metals placed likewise, HSE06 was 0.18 eV off on average (13% of the gap). That passed our check. Against 9 measured levels in insulators, which are less surely assigned, HSE06 gave a value for 7, and was 0.54 eV off on average (8% of the insulator's calculated gap), mostly too low. That missed our marks, but beat predicting no change between like cases. Against 36 measured valence offsets at insulators, HSE06 was 0.73 eV off on average (36% of their size), mostly too low. That missed our marks, but beat predicting no change between like cases. HSE06's isotropic hyperfine couplings were a median of 22% from 9 measured ones. That missed our marks, but beat predicting no change between like cases."]}, {"quantity": "the level +5/+4 with the passivant, in eV over the valence edge of amorphous InGaZn₄O₇", "methods_and_checks": ["Plane-wave PAW DFT, with waves that fade out about a cutoff of 510 eV and end at 561, the one k-point (¼, ¼, ¼) and 0.01 eV of Gaussian smearing. The meta-GGA r²SCAN and the screened hybrid HSE06 each relaxed all the atoms, at a fixed lattice. The learned potential PET-MAD proposed the forms. Each defect is in its lowest held charge, and a group such as OH is whole unless a note says otherwise. A layer's band edges are calculated apart, in the same functional on a k-mesh, and lined up by the potential at its inner atoms. They are the bulk material's, and lack a thin layer's confinement, though a monolayer's are those of the lone sheet. A crystal's have r²SCAN's shift from spin–orbit coupling, which nothing else has, and a glass's lie in the tails of its bands. Against 10 measured activation energies of H₂'s reaction with dangling bonds and of the H's loss, with zero-point terms, HSE06 was 0.35 eV off on average (16% of their size). That missed our marks, but beat predicting no change between like cases. The others' mean misses were: HISS 0.36 eV (17%), r²SCAN 0.39 eV (18%). At the Si and Ge of a channel, its barriers counted from H₂ in the gas were on average 0.33 eV too low (21%), and its energies to free an H atom 0.48 eV too high (18%). Some of the measured barriers count from H₂ dissolved in the oxide, which could move that first error by 0.1 eV (6%) either way. Those are all in Si, SiGe, SiC or SiO₂, and no other material's, passivant's or step's energy was checked. r²SCAN's anharmonic X–H stretches were on average 2.6% from 12 measured ones, some of them on free surfaces. That failed our check, as it did no better between like cases than predicting no change. Against 10 measured levels of dangling bonds at Si and SiC under SiO₂, HSE06 was 0.58 eV off on average (28% of the gap). That failed our check, as it did no better between like cases than predicting no change. On Si its +1/0 levels were on average 0.31 eV too low (28%), and its 0/−1 levels 0.13 eV too high (12%). On SiC those of a C adatom over a second-layer C, which may not be the measured centre, were 2.01 eV too high (62%). Against 46 measured levels of main-group defects in bulk crystals, placed in the middle of such stacks' channels, HSE06 gave a value for 43, and was 0.13 eV off on average (7% of the gap). That missed our marks, but beat predicting no change between like cases. Against 24 measured levels of transition metals placed likewise, HSE06 was 0.18 eV off on average (13% of the gap). That passed our check. Against 9 measured levels in insulators, which are less surely assigned, HSE06 gave a value for 7, and was 0.54 eV off on average (8% of the insulator's calculated gap), mostly too low. That missed our marks, but beat predicting no change between like cases. Against 36 measured valence offsets at insulators, HSE06 was 0.73 eV off on average (36% of their size), mostly too low. That missed our marks, but beat predicting no change between like cases. HSE06's isotropic hyperfine couplings were a median of 22% from 9 measured ones. That missed our marks, but beat predicting no change between like cases."]}, {"quantity": "the level +5/+2 with the passivant, in eV over the valence edge of amorphous InGaZn₄O₇", "methods_and_checks": ["Plane-wave PAW DFT, with waves that fade out about a cutoff of 510 eV and end at 561, the one k-point (¼, ¼, ¼) and 0.01 eV of Gaussian smearing. The meta-GGA r²SCAN and the screened hybrid HSE06 each relaxed all the atoms, at a fixed lattice. The learned potential PET-MAD proposed the forms. Each defect is in its lowest held charge, and a group such as OH is whole unless a note says otherwise. A layer's band edges are calculated apart, in the same functional on a k-mesh, and lined up by the potential at its inner atoms. They are the bulk material's, and lack a thin layer's confinement, though a monolayer's are those of the lone sheet. A crystal's have r²SCAN's shift from spin–orbit coupling, which nothing else has, and a glass's lie in the tails of its bands. Against 10 measured activation energies of H₂'s reaction with dangling bonds and of the H's loss, with zero-point terms, HSE06 was 0.35 eV off on average (16% of their size). That missed our marks, but beat predicting no change between like cases. The others' mean misses were: HISS 0.36 eV (17%), r²SCAN 0.39 eV (18%). At the Si and Ge of a channel, its barriers counted from H₂ in the gas were on average 0.33 eV too low (21%), and its energies to free an H atom 0.48 eV too high (18%). Some of the measured barriers count from H₂ dissolved in the oxide, which could move that first error by 0.1 eV (6%) either way. Those are all in Si, SiGe, SiC or SiO₂, and no other material's, passivant's or step's energy was checked. r²SCAN's anharmonic X–H stretches were on average 2.6% from 12 measured ones, some of them on free surfaces. That failed our check, as it did no better between like cases than predicting no change. Against 10 measured levels of dangling bonds at Si and SiC under SiO₂, HSE06 was 0.58 eV off on average (28% of the gap). That failed our check, as it did no better between like cases than predicting no change. On Si its +1/0 levels were on average 0.31 eV too low (28%), and its 0/−1 levels 0.13 eV too high (12%). On SiC those of a C adatom over a second-layer C, which may not be the measured centre, were 2.01 eV too high (62%). Against 46 measured levels of main-group defects in bulk crystals, placed in the middle of such stacks' channels, HSE06 gave a value for 43, and was 0.13 eV off on average (7% of the gap). That missed our marks, but beat predicting no change between like cases. Against 24 measured levels of transition metals placed likewise, HSE06 was 0.18 eV off on average (13% of the gap). That passed our check. Against 9 measured levels in insulators, which are less surely assigned, HSE06 gave a value for 7, and was 0.54 eV off on average (8% of the insulator's calculated gap), mostly too low. That missed our marks, but beat predicting no change between like cases. Against 36 measured valence offsets at insulators, HSE06 was 0.73 eV off on average (36% of their size), mostly too low. That missed our marks, but beat predicting no change between like cases. HSE06's isotropic hyperfine couplings were a median of 22% from 9 measured ones. That missed our marks, but beat predicting no change between like cases."], "members": [{"member": "at a depth of 0.2 Å (O236, which was bonded to two Hf and one Zn)", "note": "Bare: In HSE06's charge +2 every held start rebonded, so that the defect left the site at which it was made, or spread into the glass. A level to a charge that stayed includes that rearrangement, which needn't be undone when the carrier returns. Bare: In HSE06's charge +1 the stack has rebonded well beyond the defect, and an atom over 5 Å away has moved by over 1 Å. Its energy and levels include that rearrangement. With the passivant: In HSE06 these atoms have left their sites in the clean stack, by up to 3.0 Å: in charge +5, +4, +3, +2 and +1, O190 and O254. The energies and levels of such a charge include that rearrangement. With the passivant: In charge +1 the atoms ended in different forms in HSE06 and r²SCAN, so part of their difference is one of structure. With the passivant: In HSE06's charge +5, +4, +3, +2 and +1 the stack has rebonded well beyond the defect, and an atom over 5 Å away has moved by over 1 Å. Its energy and levels include that rearrangement. "}, {"member": "at a depth of 1.0 Å (O191, which was bonded to two Hf and one Zn)", "note": "Bare: In HSE06's charge +2 every held start rebonded, so that the defect left the site at which it was made, or spread into the glass. A level to a charge that stayed includes that rearrangement, which needn't be undone when the carrier returns. With the passivant: In HSE06 these atoms have left their sites in the clean stack, by up to 1.8 Å: in charge +5 and +4, O80, Hf150, O190 and O243; in charge +3, +2 and +1, O190. The energies and levels of such a charge include that rearrangement. "}]}, {"quantity": "the level +4/+3 with the passivant, in eV over the valence edge of amorphous InGaZn₄O₇", "methods_and_checks": ["Plane-wave PAW DFT, with waves that fade out about a cutoff of 510 eV and end at 561, the one k-point (¼, ¼, ¼) and 0.01 eV of Gaussian smearing. The meta-GGA r²SCAN and the screened hybrid HSE06 each relaxed all the atoms, at a fixed lattice. The learned potential PET-MAD proposed the forms. Each defect is in its lowest held charge, and a group such as OH is whole unless a note says otherwise. A layer's band edges are calculated apart, in the same functional on a k-mesh, and lined up by the potential at its inner atoms. They are the bulk material's, and lack a thin layer's confinement, though a monolayer's are those of the lone sheet. A crystal's have r²SCAN's shift from spin–orbit coupling, which nothing else has, and a glass's lie in the tails of its bands. Against 10 measured activation energies of H₂'s reaction with dangling bonds and of the H's loss, with zero-point terms, HSE06 was 0.35 eV off on average (16% of their size). That missed our marks, but beat predicting no change between like cases. The others' mean misses were: HISS 0.36 eV (17%), r²SCAN 0.39 eV (18%). At the Si and Ge of a channel, its barriers counted from H₂ in the gas were on average 0.33 eV too low (21%), and its energies to free an H atom 0.48 eV too high (18%). Some of the measured barriers count from H₂ dissolved in the oxide, which could move that first error by 0.1 eV (6%) either way. Those are all in Si, SiGe, SiC or SiO₂, and no other material's, passivant's or step's energy was checked. r²SCAN's anharmonic X–H stretches were on average 2.6% from 12 measured ones, some of them on free surfaces. That failed our check, as it did no better between like cases than predicting no change. Against 10 measured levels of dangling bonds at Si and SiC under SiO₂, HSE06 was 0.58 eV off on average (28% of the gap). That failed our check, as it did no better between like cases than predicting no change. On Si its +1/0 levels were on average 0.31 eV too low (28%), and its 0/−1 levels 0.13 eV too high (12%). On SiC those of a C adatom over a second-layer C, which may not be the measured centre, were 2.01 eV too high (62%). Against 46 measured levels of main-group defects in bulk crystals, placed in the middle of such stacks' channels, HSE06 gave a value for 43, and was 0.13 eV off on average (7% of the gap). That missed our marks, but beat predicting no change between like cases. Against 24 measured levels of transition metals placed likewise, HSE06 was 0.18 eV off on average (13% of the gap). That passed our check. Against 9 measured levels in insulators, which are less surely assigned, HSE06 gave a value for 7, and was 0.54 eV off on average (8% of the insulator's calculated gap), mostly too low. That missed our marks, but beat predicting no change between like cases. Against 36 measured valence offsets at insulators, HSE06 was 0.73 eV off on average (36% of their size), mostly too low. That missed our marks, but beat predicting no change between like cases. HSE06's isotropic hyperfine couplings were a median of 22% from 9 measured ones. That missed our marks, but beat predicting no change between like cases."]}, {"quantity": "the level +3/+2 with the passivant, in eV over the valence edge of amorphous InGaZn₄O₇", "methods_and_checks": ["Plane-wave PAW DFT, with waves that fade out about a cutoff of 510 eV and end at 561, the one k-point (¼, ¼, ¼) and 0.01 eV of Gaussian smearing. The meta-GGA r²SCAN and the screened hybrid HSE06 each relaxed all the atoms, at a fixed lattice. The learned potential PET-MAD proposed the forms. Each defect is in its lowest held charge, and a group such as OH is whole unless a note says otherwise. A layer's band edges are calculated apart, in the same functional on a k-mesh, and lined up by the potential at its inner atoms. They are the bulk material's, and lack a thin layer's confinement, though a monolayer's are those of the lone sheet. A crystal's have r²SCAN's shift from spin–orbit coupling, which nothing else has, and a glass's lie in the tails of its bands. Against 10 measured activation energies of H₂'s reaction with dangling bonds and of the H's loss, with zero-point terms, HSE06 was 0.35 eV off on average (16% of their size). That missed our marks, but beat predicting no change between like cases. The others' mean misses were: HISS 0.36 eV (17%), r²SCAN 0.39 eV (18%). At the Si and Ge of a channel, its barriers counted from H₂ in the gas were on average 0.33 eV too low (21%), and its energies to free an H atom 0.48 eV too high (18%). Some of the measured barriers count from H₂ dissolved in the oxide, which could move that first error by 0.1 eV (6%) either way. Those are all in Si, SiGe, SiC or SiO₂, and no other material's, passivant's or step's energy was checked. r²SCAN's anharmonic X–H stretches were on average 2.6% from 12 measured ones, some of them on free surfaces. That failed our check, as it did no better between like cases than predicting no change. Against 10 measured levels of dangling bonds at Si and SiC under SiO₂, HSE06 was 0.58 eV off on average (28% of the gap). That failed our check, as it did no better between like cases than predicting no change. On Si its +1/0 levels were on average 0.31 eV too low (28%), and its 0/−1 levels 0.13 eV too high (12%). On SiC those of a C adatom over a second-layer C, which may not be the measured centre, were 2.01 eV too high (62%). Against 46 measured levels of main-group defects in bulk crystals, placed in the middle of such stacks' channels, HSE06 gave a value for 43, and was 0.13 eV off on average (7% of the gap). That missed our marks, but beat predicting no change between like cases. Against 24 measured levels of transition metals placed likewise, HSE06 was 0.18 eV off on average (13% of the gap). That passed our check. Against 9 measured levels in insulators, which are less surely assigned, HSE06 gave a value for 7, and was 0.54 eV off on average (8% of the insulator's calculated gap), mostly too low. That missed our marks, but beat predicting no change between like cases. Against 36 measured valence offsets at insulators, HSE06 was 0.73 eV off on average (36% of their size), mostly too low. That missed our marks, but beat predicting no change between like cases. HSE06's isotropic hyperfine couplings were a median of 22% from 9 measured ones. That missed our marks, but beat predicting no change between like cases."]}, {"quantity": "the level +2/+1 with the passivant, in eV over the valence edge of amorphous InGaZn₄O₇", "methods_and_checks": ["Plane-wave PAW DFT, with waves that fade out about a cutoff of 510 eV and end at 561, the one k-point (¼, ¼, ¼) and 0.01 eV of Gaussian smearing. The meta-GGA r²SCAN and the screened hybrid HSE06 each relaxed all the atoms, at a fixed lattice. The learned potential PET-MAD proposed the forms. Each defect is in its lowest held charge, and a group such as OH is whole unless a note says otherwise. A layer's band edges are calculated apart, in the same functional on a k-mesh, and lined up by the potential at its inner atoms. They are the bulk material's, and lack a thin layer's confinement, though a monolayer's are those of the lone sheet. A crystal's have r²SCAN's shift from spin–orbit coupling, which nothing else has, and a glass's lie in the tails of its bands. Against 10 measured activation energies of H₂'s reaction with dangling bonds and of the H's loss, with zero-point terms, HSE06 was 0.35 eV off on average (16% of their size). That missed our marks, but beat predicting no change between like cases. The others' mean misses were: HISS 0.36 eV (17%), r²SCAN 0.39 eV (18%). At the Si and Ge of a channel, its barriers counted from H₂ in the gas were on average 0.33 eV too low (21%), and its energies to free an H atom 0.48 eV too high (18%). Some of the measured barriers count from H₂ dissolved in the oxide, which could move that first error by 0.1 eV (6%) either way. Those are all in Si, SiGe, SiC or SiO₂, and no other material's, passivant's or step's energy was checked. r²SCAN's anharmonic X–H stretches were on average 2.6% from 12 measured ones, some of them on free surfaces. That failed our check, as it did no better between like cases than predicting no change. Against 10 measured levels of dangling bonds at Si and SiC under SiO₂, HSE06 was 0.58 eV off on average (28% of the gap). That failed our check, as it did no better between like cases than predicting no change. On Si its +1/0 levels were on average 0.31 eV too low (28%), and its 0/−1 levels 0.13 eV too high (12%). On SiC those of a C adatom over a second-layer C, which may not be the measured centre, were 2.01 eV too high (62%). Against 46 measured levels of main-group defects in bulk crystals, placed in the middle of such stacks' channels, HSE06 gave a value for 43, and was 0.13 eV off on average (7% of the gap). That missed our marks, but beat predicting no change between like cases. Against 24 measured levels of transition metals placed likewise, HSE06 was 0.18 eV off on average (13% of the gap). That passed our check. Against 9 measured levels in insulators, which are less surely assigned, HSE06 gave a value for 7, and was 0.54 eV off on average (8% of the insulator's calculated gap), mostly too low. That missed our marks, but beat predicting no change between like cases. Against 36 measured valence offsets at insulators, HSE06 was 0.73 eV off on average (36% of their size), mostly too low. That missed our marks, but beat predicting no change between like cases. HSE06's isotropic hyperfine couplings were a median of 22% from 9 measured ones. That missed our marks, but beat predicting no change between like cases."]}, {"quantity": "the level +1/0 with the passivant, in eV over the valence edge of amorphous InGaZn₄O₇", "methods_and_checks": ["Plane-wave PAW DFT, with waves that fade out about a cutoff of 510 eV and end at 561, the one k-point (¼, ¼, ¼) and 0.01 eV of Gaussian smearing. The meta-GGA r²SCAN and the screened hybrid HSE06 each relaxed all the atoms, at a fixed lattice. The learned potential PET-MAD proposed the forms. Each defect is in its lowest held charge, and a group such as OH is whole unless a note says otherwise. A layer's band edges are calculated apart, in the same functional on a k-mesh, and lined up by the potential at its inner atoms. They are the bulk material's, and lack a thin layer's confinement, though a monolayer's are those of the lone sheet. A crystal's have r²SCAN's shift from spin–orbit coupling, which nothing else has, and a glass's lie in the tails of its bands. Against 10 measured activation energies of H₂'s reaction with dangling bonds and of the H's loss, with zero-point terms, HSE06 was 0.35 eV off on average (16% of their size). That missed our marks, but beat predicting no change between like cases. The others' mean misses were: HISS 0.36 eV (17%), r²SCAN 0.39 eV (18%). At the Si and Ge of a channel, its barriers counted from H₂ in the gas were on average 0.33 eV too low (21%), and its energies to free an H atom 0.48 eV too high (18%). Some of the measured barriers count from H₂ dissolved in the oxide, which could move that first error by 0.1 eV (6%) either way. Those are all in Si, SiGe, SiC or SiO₂, and no other material's, passivant's or step's energy was checked. r²SCAN's anharmonic X–H stretches were on average 2.6% from 12 measured ones, some of them on free surfaces. That failed our check, as it did no better between like cases than predicting no change. Against 10 measured levels of dangling bonds at Si and SiC under SiO₂, HSE06 was 0.58 eV off on average (28% of the gap). That failed our check, as it did no better between like cases than predicting no change. On Si its +1/0 levels were on average 0.31 eV too low (28%), and its 0/−1 levels 0.13 eV too high (12%). On SiC those of a C adatom over a second-layer C, which may not be the measured centre, were 2.01 eV too high (62%). Against 46 measured levels of main-group defects in bulk crystals, placed in the middle of such stacks' channels, HSE06 gave a value for 43, and was 0.13 eV off on average (7% of the gap). That missed our marks, but beat predicting no change between like cases. Against 24 measured levels of transition metals placed likewise, HSE06 was 0.18 eV off on average (13% of the gap). That passed our check. Against 9 measured levels in insulators, which are less surely assigned, HSE06 gave a value for 7, and was 0.54 eV off on average (8% of the insulator's calculated gap), mostly too low. That missed our marks, but beat predicting no change between like cases. Against 36 measured valence offsets at insulators, HSE06 was 0.73 eV off on average (36% of their size), mostly too low. That missed our marks, but beat predicting no change between like cases. HSE06's isotropic hyperfine couplings were a median of 22% from 9 measured ones. That missed our marks, but beat predicting no change between like cases."]}, {"quantity": "the level +1/−1 with the passivant, in eV over the valence edge of amorphous InGaZn₄O₇", "methods_and_checks": ["Plane-wave PAW DFT, with waves that fade out about a cutoff of 510 eV and end at 561, the one k-point (¼, ¼, ¼) and 0.01 eV of Gaussian smearing. The meta-GGA r²SCAN and the screened hybrid HSE06 each relaxed all the atoms, at a fixed lattice. The learned potential PET-MAD proposed the forms. Each defect is in its lowest held charge, and a group such as OH is whole unless a note says otherwise. A layer's band edges are calculated apart, in the same functional on a k-mesh, and lined up by the potential at its inner atoms. They are the bulk material's, and lack a thin layer's confinement, though a monolayer's are those of the lone sheet. A crystal's have r²SCAN's shift from spin–orbit coupling, which nothing else has, and a glass's lie in the tails of its bands. Against 10 measured activation energies of H₂'s reaction with dangling bonds and of the H's loss, with zero-point terms, HSE06 was 0.35 eV off on average (16% of their size). That missed our marks, but beat predicting no change between like cases. The others' mean misses were: HISS 0.36 eV (17%), r²SCAN 0.39 eV (18%). At the Si and Ge of a channel, its barriers counted from H₂ in the gas were on average 0.33 eV too low (21%), and its energies to free an H atom 0.48 eV too high (18%). Some of the measured barriers count from H₂ dissolved in the oxide, which could move that first error by 0.1 eV (6%) either way. Those are all in Si, SiGe, SiC or SiO₂, and no other material's, passivant's or step's energy was checked. r²SCAN's anharmonic X–H stretches were on average 2.6% from 12 measured ones, some of them on free surfaces. That failed our check, as it did no better between like cases than predicting no change. Against 10 measured levels of dangling bonds at Si and SiC under SiO₂, HSE06 was 0.58 eV off on average (28% of the gap). That failed our check, as it did no better between like cases than predicting no change. On Si its +1/0 levels were on average 0.31 eV too low (28%), and its 0/−1 levels 0.13 eV too high (12%). On SiC those of a C adatom over a second-layer C, which may not be the measured centre, were 2.01 eV too high (62%). Against 46 measured levels of main-group defects in bulk crystals, placed in the middle of such stacks' channels, HSE06 gave a value for 43, and was 0.13 eV off on average (7% of the gap). That missed our marks, but beat predicting no change between like cases. Against 24 measured levels of transition metals placed likewise, HSE06 was 0.18 eV off on average (13% of the gap). That passed our check. Against 9 measured levels in insulators, which are less surely assigned, HSE06 gave a value for 7, and was 0.54 eV off on average (8% of the insulator's calculated gap), mostly too low. That missed our marks, but beat predicting no change between like cases. Against 36 measured valence offsets at insulators, HSE06 was 0.73 eV off on average (36% of their size), mostly too low. That missed our marks, but beat predicting no change between like cases. HSE06's isotropic hyperfine couplings were a median of 22% from 9 measured ones. That missed our marks, but beat predicting no change between like cases."], "members": [{"member": "at a depth of 0.2 Å (O236, which was bonded to two Hf and one Zn)", "note": "Bare: In HSE06's charge +2 every held start rebonded, so that the defect left the site at which it was made, or spread into the glass. A level to a charge that stayed includes that rearrangement, which needn't be undone when the carrier returns. Bare: In HSE06's charge +1 the stack has rebonded well beyond the defect, and an atom over 5 Å away has moved by over 1 Å. Its energy and levels include that rearrangement. With the passivant: In HSE06 these atoms have left their sites in the clean stack, by up to 3.0 Å: in charge +5, +4, +3, +2 and +1, O190 and O254. The energies and levels of such a charge include that rearrangement. With the passivant: In charge +1 the atoms ended in different forms in HSE06 and r²SCAN, so part of their difference is one of structure. With the passivant: In HSE06's charge +5, +4, +3, +2 and +1 the stack has rebonded well beyond the defect, and an atom over 5 Å away has moved by over 1 Å. Its energy and levels include that rearrangement. ", "HSE06": 2.68, "HISS": 3.2, "TASK": 1.65, "r²SCAN": 1.7}, {"member": "at a depth of 1.0 Å (O191, which was bonded to two Hf and one Zn)", "note": "Bare: In HSE06's charge +2 every held start rebonded, so that the defect left the site at which it was made, or spread into the glass. A level to a charge that stayed includes that rearrangement, which needn't be undone when the carrier returns. With the passivant: In HSE06 these atoms have left their sites in the clean stack, by up to 1.8 Å: in charge +5 and +4, O80, Hf150, O190 and O243; in charge +3, +2 and +1, O190. The energies and levels of such a charge include that rearrangement. ", "HSE06": 2.2, "HISS": 2.73, "TASK": 1.11, "r²SCAN": 1.24}], "agreement": {"margin": 0.05, "HISS against HSE06": {"on_each_member's_sign": {"agree": 2, "disagree": 0}, "on_each_pair's_order": {"agree": 1, "disagree": 0}, "mean_difference": 0.525, "mean_absolute_difference_as_percent_of_the_mean_size": 21.5, "mean_absolute_difference_in_changes_between_members_as_percent_of_their_mean_size": 2.1}, "TASK against HSE06": {"on_each_member's_sign": {"agree": 2, "disagree": 0}, "on_each_pair's_order": {"agree": 1, "disagree": 0}, "mean_difference": -1.06, "mean_absolute_difference_as_percent_of_the_mean_size": 43.4, "mean_absolute_difference_in_changes_between_members_as_percent_of_their_mean_size": 12.5}, "r²SCAN against HSE06": {"on_each_member's_sign": {"agree": 2, "disagree": 0}, "on_each_pair's_order": {"agree": 1, "disagree": 0}, "mean_absolute_difference_as_percent_of_the_mean_size": 39.8, "mean_absolute_difference_in_changes_between_members_as_percent_of_their_mean_size": 4.2}}}, {"quantity": "the level 0/−1 with the passivant, in eV over the valence edge of amorphous InGaZn₄O₇", "methods_and_checks": ["Plane-wave PAW DFT, with waves that fade out about a cutoff of 510 eV and end at 561, the one k-point (¼, ¼, ¼) and 0.01 eV of Gaussian smearing. The meta-GGA r²SCAN and the screened hybrid HSE06 each relaxed all the atoms, at a fixed lattice. The learned potential PET-MAD proposed the forms. Each defect is in its lowest held charge, and a group such as OH is whole unless a note says otherwise. A layer's band edges are calculated apart, in the same functional on a k-mesh, and lined up by the potential at its inner atoms. They are the bulk material's, and lack a thin layer's confinement, though a monolayer's are those of the lone sheet. A crystal's have r²SCAN's shift from spin–orbit coupling, which nothing else has, and a glass's lie in the tails of its bands. Against 10 measured activation energies of H₂'s reaction with dangling bonds and of the H's loss, with zero-point terms, HSE06 was 0.35 eV off on average (16% of their size). That missed our marks, but beat predicting no change between like cases. The others' mean misses were: HISS 0.36 eV (17%), r²SCAN 0.39 eV (18%). At the Si and Ge of a channel, its barriers counted from H₂ in the gas were on average 0.33 eV too low (21%), and its energies to free an H atom 0.48 eV too high (18%). Some of the measured barriers count from H₂ dissolved in the oxide, which could move that first error by 0.1 eV (6%) either way. Those are all in Si, SiGe, SiC or SiO₂, and no other material's, passivant's or step's energy was checked. r²SCAN's anharmonic X–H stretches were on average 2.6% from 12 measured ones, some of them on free surfaces. That failed our check, as it did no better between like cases than predicting no change. Against 10 measured levels of dangling bonds at Si and SiC under SiO₂, HSE06 was 0.58 eV off on average (28% of the gap). That failed our check, as it did no better between like cases than predicting no change. On Si its +1/0 levels were on average 0.31 eV too low (28%), and its 0/−1 levels 0.13 eV too high (12%). On SiC those of a C adatom over a second-layer C, which may not be the measured centre, were 2.01 eV too high (62%). Against 46 measured levels of main-group defects in bulk crystals, placed in the middle of such stacks' channels, HSE06 gave a value for 43, and was 0.13 eV off on average (7% of the gap). That missed our marks, but beat predicting no change between like cases. Against 24 measured levels of transition metals placed likewise, HSE06 was 0.18 eV off on average (13% of the gap). That passed our check. Against 9 measured levels in insulators, which are less surely assigned, HSE06 gave a value for 7, and was 0.54 eV off on average (8% of the insulator's calculated gap), mostly too low. That missed our marks, but beat predicting no change between like cases. Against 36 measured valence offsets at insulators, HSE06 was 0.73 eV off on average (36% of their size), mostly too low. That missed our marks, but beat predicting no change between like cases. HSE06's isotropic hyperfine couplings were a median of 22% from 9 measured ones. That missed our marks, but beat predicting no change between like cases."]}]}